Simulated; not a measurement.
{"formula": "Sr2TeBrCl", "space_group": "C2/m", "property": "relaxed structure and formation energy", "method": {"name": "r²SCAN+rVV10", "program": "dft"}, "notes": ["A learned potential took the relaxation's first steps, and DFT finished it. No distortion of lower symmetry was looked for, except any that an order of spins or orbitals brings, so the crystal may be unstable against one.", "The values with spin–orbit coupling rest on a further run, with no atom moved. All the others leave it out.", "The hull is built from a list of measured and predicted phases of these elements, in the same method. Most of those were relaxed by a learned potential and then loosely by DFT, which in a few left the potential's cell as it was.", "A label such as Sr1 counts that element's sites, in the structure's order.", "Our list of phases has no other structure of this formula, so none was compared.", "The gap in r²SCAN+rVV10 is typically 20 to 30% too narrow, by our tests.", "With spin–orbit coupling a gap in r²SCAN+rVV10 is usually too narrow, so it needn't be nearer the real one than the gap without."], "values": {"formation_energy_eV_per_atom": -2.322, "energy_above_hull_meV_per_atom": 122, "cohesive_energy_eV_per_atom": 4.16, "band_gap_eV": 3.25, "gap_is_direct": true, "least_direct_gap_eV": 3.25, "density_g_per_cm3": 3.66, "volume_Å3_per_atom": 37.99, "magnetic_order": "none", "formation_energy_with_spin_orbit_eV_per_atom": -2.317, "band_gap_with_spin_orbit_eV": 3.14, "least_direct_gap_with_spin_orbit_eV": 3.14, "dimensions_of_bonding": 3, "is_polar": false, "nearest_neighbours_Å": {"Sr–Cl": 2.95, "Sr–Br": 3.0, "Sr–Te": 3.24}, "neighbours": {"Sr1": "3 Cl (2 at 2.95 and 1 at 3.01 Å), 1 Br at 3.00 Å and 2 Te at 3.27 Å [SrCl₃BrTe₂ octahedron, angles 80 to 106°]", "Sr2": "1 Cl at 3.01 Å, 2 Br at 3.06 Å and 3 Te (1 at 3.24 and 2 at 3.34 Å) [SrClBr₂Te₃ octahedron, angles 81 to 104°]", "Te": "5 Sr (1 at 3.24, 2 at 3.27 and 2 at 3.34 Å)", "Br": "3 Sr (1 at 3.00 and 2 at 3.06 Å)", "Cl": "4 Sr (2 at 2.95 and 2 at 3.01 Å)"}, "lowest_mixture_of_other_formulas": [{"formula": "SrBrCl", "space_group": "Pnma", "share_of_atoms": 0.6, "formation_energy_eV_per_atom": -2.713, "structure_is_from": "our own calculations"}, {"formula": "SrTe", "space_group": "Fm-3m", "share_of_atoms": 0.4, "formation_energy_eV_per_atom": -2.04, "structure_is_from": "the Materials Project"}], "energy_above_that_mixture_meV_per_atom": 122}, "structure": {"cell": {"a": 16.949, "b": 4.58, "c": 10.253, "beta": 107.33}, "sites": [["Sr", "4i", 0.149, 0, 0.3433], ["Sr", "4i", 0.3407, 0, 0.1787], ["Te", "4i", 0.3067, 0, 0.8509], ["Br", "4i", 0.0358, 0, 0.7221], ["Cl", "4i", 0.3339, 0, 0.4692]], "relaxed_in": "r²SCAN+rVV10", "before_relaxation": {"source": "a calculated one from the Alexandria database", "space_group": "C2/m", "cell": {"a": 17.3, "b": 4.62, "c": 10.382, "beta": 106.84}, "sites": [["Sr", "4i", 0.1514, 0, 0.3413], ["Sr", "4i", 0.3426, 0, 0.177], ["Te", "4i", 0.3013, 0, 0.8489], ["Br", "4i", 0.0328, 0, 0.7411], ["Cl", "4i", 0.3339, 0, 0.4703]]}}, "notes_on_the_results": {"notes": ["Through its 2 Te, 1 Br and 3 Cl, Sr1 shares a face with 1 Sr, edges with 4 Sr, and corners with 8 Sr (Sr–Cl/Br/Te–Sr 128 to 137°). Through its 3 Te, 2 Br and 1 Cl, Sr2 shares a face with 1 Sr, edges with 4 Sr, and corners with 8 Sr (Sr–Cl/Br/Te–Sr 128 to 137°).", "The formation energy is relative to fcc Sr (ferromagnetic in r²SCAN+rVV10, unlike the real metal; the moments lower that metal by about 8 meV per Sr atom), trigonal Te, solid Br₂ and Cl₂ molecules.", "No moments survive from a start with parallel spins.", "The band gap is direct, at the zone-boundary point k = (1, 0, 0). Here k is in the reciprocal axes of the conventional cell."], "on_the_method": {"known_error": "On compounds with a large volume per atom in our tests, it missed measured formation enthalpies by 0.06 eV per atom and volumes by 1.7% on average. Its competing phases and elements may have used any of our builds. Put on one zero, their energies agreed within 0.13 meV per atom in nine of ten, but about one magnetic run in fifty ended in another state."}}, "run_times": {"relaxation_and_ground_state": ["The learned potential PET-MAD, first guess at the structure, which DFT may not use (10 atoms): 11 s on 4 vCPUs (AMD EPYC).", "r²SCAN+rVV10 single point, 2 runs (10 atoms, 25 k-points): 4 s and 6 s (spin-polarised) on 4 vCPUs (AMD EPYC).", "r²SCAN+rVV10 relaxation, 2 runs (10 atoms): 5 s (25 k-points, 6 steps) and 6 s (120 k-points, 2 steps) on 16 vCPUs (AMD EPYC).", "r²SCAN+rVV10 single point with band energies (10 atoms, 25 k-points, bands at 65 k-points): 5 s on 16 vCPUs (AMD EPYC).", "r²SCAN+rVV10 single point with band energies (10 atoms, 25 k-points, bands at 5 k-points): 5 s on 4 vCPUs (AMD EPYC).", "r²SCAN+rVV10+SOC single point with band energies, 2 runs (10 atoms, 25 k-points): 6 s (bands at 9 k-points) and 8 s (with a search for the band edges over many further k-points) on 16 vCPUs (AMD EPYC).", "Together these used 9.7 vCPU-minutes."]}}